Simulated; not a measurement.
{"material": "amorphous SiO₂/largely crystalline HfO₂ with an oxide layer of 50% Ce and 50% Mg", "family": "dipole layers between amorphous silica and largely crystalline hafnia", "design": {"dopant": "Ce", "codopant": "Mg", "share": 50}, "added_cations_1e14_per_cm2": {"Ce": 3.63, "Mg": 3.63}, "method": "Learned potentials made this structure. NEP89 quenched the two films, and PET-MAD relaxed them, and then, with every mass set to 25 u, melted the middle of the stack at 5000 K, held it at 3200 K for 4.5 ps, cooled it to 1400 K in 9 ps and then to 100 K, and relaxed it. r²SCAN at 500 eV (PAW, Γ point, dipole correction) then relaxed it for up to 12 steps, towards 0.12 eV/Å. Atoms tagged 0 stayed where the potentials put them, and those tagged 2 moved as one body. The undoped stacks' and crystalline oxides' values were calculated beforehand in the DFT code, with the same PAW files. A threshold shift is the vacuum step of a blank, which is the same stack with a layer of HfO₂, less this stack's.", "check_against_measurements": "This method missed its check: for six elements, differences between mean shifts were 0.32 V off, where 0.25 was allowed and predicting no change gives 0.44. That supports a large change's direction, and not its size. The other quantities are unchecked. No measured shift was compared for Ce.", "limits": "There is no silicon channel, gate metal or fixed charge, and the layer was put at the interface by hand. The potentials have no explicit long-range electrostatics. PET-MAD's energies favour large dipoles more than r²SCAN's do, so it probably exaggerates differences between layers. The slab's free faces can set its gap. The melt's height is fixed by an assumed volume for each oxide, which the added thickness mostly repeats.", "note": "This is one small glass. Its step scatters from glass to glass by 0.6 to 1.2 V, depending on the layer, so only the mean of many is a prediction. A state's shares are as the DFT code divides it among the atoms, and another division would give other shares.", "zero_of_the_shifts": "The blank only adds HfO₂ to HfO₂, which should shift nothing, yet its vacuum step lies 0.26 ± 0.05 V from that of the stack with no layer, for an unknown cause. So the zero of these shifts is unsure by about that much, and those from the blank were mostly more negative than the measured ones.", "threshold_shift_of_all_cells_V": {"mean": -0.422, "standard_error": 0.064, "cells": 125, "mean_from_the_stack_with_no_layer": -0.147}, "r2SCAN": {"vacuum_step_hafnia_less_silica_eV": -1.098, "slab_gap_eV": 0.72, "highest_filled_state_shares": {"O": 0.92, "Si": 0.0, "Hf": 0.06, "Mg": 0.01, "Ce": 0.01}, "lowest_empty_state_shares": {"O": 0.04, "Si": 0.0, "Hf": 0.0, "Mg": 0.0, "Ce": 0.96}, "threshold_shift_V": 0.551, "largest_force_left_eV_per_angstrom": 0.089, "dopants": {"Ce": {"effective_coordination_number": 4.25, "oxygen_bond_angstrom": 2.191, "share_of_its_oxygens_on_Si": 0.58, "share_of_its_oxygens_on_Hf": 0.42}, "Mg": {"effective_coordination_number": 4.27, "oxygen_bond_angstrom": 2.038, "share_of_its_oxygens_on_Si": 0.5, "share_of_its_oxygens_on_Hf": 0.5}}, "Si_O_Si_bridges": 41, "oxygens_on_one_Si": 14, "O_O_bonds": 0}, "structure_from_the_learned_potentials": {"cell_angstrom": [10.5, 10.5, 29.0], "elements": "O O Si Si O O O O O Si O O O Si Si Si O O Si O Si O O Si O Si O Si O O O O O O O Si Si O Si O Si Si Si O O O Si Si O Si O O O O Si O O Si O O O O O O Si O O O O O Si O Hf O O O O Hf Hf Hf O O O O O Hf O Hf O Hf O O O O Hf Hf O O Hf O O O Hf Hf Hf O O O O Hf O O Hf O O Hf Hf O O O O O O O O Hf O Hf O O O O Hf O O O Hf Hf O Hf O O Hf O O Mg O O Mg Mg Mg Ce O Ce O O O Ce Ce O O O O O", "tags": "01011100010100111110101100111011011000000010000101000001101110110101001122121222111121212111222212121112122211222112112212211112111212212221121211111111111111111111", "positions_angstrom": [[4.548, 9.423, 6.362], [9.83, 3.416, 9.457], [1.286, 8.733, 8.971], [0.607, 2.509, 9.95], [7.665, 0.756, 13.994], [4.329, 9.828, 17.442], [8.358, 1.677, 8.532], [8.595, 7.397, 7.825], [8.01, 4.345, 7.637], [4.94, 6.192, 10.283], [7.079, 8.586, 5.872], [0.999, 1.318, 10.98], [4.397, 6.359, 8.749], [4.321, 5.8, 7.252], [0.626, 9.374, 13.447], [3.947, 10.346, 15.936], [9.048, 8.864, 9.962], [6.407, 2.317, 12.212], [8.62, 5.692, 11.695], [0.946, 1.65, 8.514], [9.364, 7.429, 9.261], [2.76, 8.645, 8.283], [5.862, 1.332, 9.735], [6.203, 3.907, 11.9], [8.089, 6.135, 5.646], [7.242, 4.876, 6.293], [7.362, 9.393, 11.774], [4.299, 1.837, 9.919], [1.142, 7.913, 13.905], [6.336, 0.711, 5.39], [5.983, 7.438, 10.502], [3.738, 6.264, 11.377], [6.229, 2.314, 7.429], [5.486, 8.378, 12.921], [1.797, 4.64, 13.337], [0.662, 1.818, 6.903], [0.393, 9.435, 6.296], [3.767, 2.085, 8.364], [6.037, 2.273, 5.832], [2.039, 2.406, 6.327], [8.977, 3.139, 8.101], [6.831, 1.205, 8.43], [2.06, 0.142, 11.176], [0.237, 0.528, 5.997], [6.647, 10.227, 7.809], [4.456, 2.57, 5.691], [3.451, 2.866, 6.946], [8.892, 9.815, 11.284], [1.895, 8.942, 5.854], [0.524, 4.081, 12.507], [9.952, 2.892, 6.818], [6.951, 3.549, 5.32], [3.434, 4.455, 7.229], [9.718, 8.455, 5.703], [8.378, 7.651, 6.238], [3.544, 0.523, 10.647], [1.156, 3.713, 10.998], [3.227, 8.516, 6.709], [8.889, 0.879, 11.18], [7.858, 4.252, 11.925], [1.997, 10.074, 12.711], [3.613, 6.975, 6.382], [4.041, 3.03, 10.939], [5.828, 4.829, 10.561], [6.135, 9.835, 6.312], [8.826, 6.191, 10.165], [0.512, 7.299, 9.148], [7.706, 6.826, 12.428], [0.296, 9.447, 7.909], [5.799, 5.492, 6.686], [6.638, 7.934, 11.895], [1.506, 9.353, 10.398], [1.503, 0.192, 22.15], [5.338, 8.946, 21.671], [6.975, 9.028, 18.016], [0.134, 0.195, 23.623], [9.409, 7.145, 18.969], [9.34, 1.941, 23.25], [1.502, 7.192, 22.149], [9.34, 8.94, 23.253], [4.126, 0.098, 19.824], [3.903, 2.16, 18.259], [1.46, 3.553, 15.977], [7.001, 5.279, 18.212], [5.383, 7.194, 23.629], [5.466, 5.18, 15.202], [8.194, 0.191, 23.678], [5.496, 5.567, 19.512], [2.614, 1.942, 21.866], [10.37, 5.452, 19.549], [1.31, 1.941, 18.04], [6.673, 1.915, 17.966], [0.135, 7.194, 23.624], [8.194, 3.692, 23.677], [4.087, 8.94, 23.254], [6.751, 7.192, 22.155], [3.608, 5.087, 18.847], [0.087, 5.447, 21.666], [2.657, 0.284, 18.441], [7.862, 1.942, 21.867], [9.38, 5.045, 16.353], [1.757, 8.914, 18.315], [8.101, 3.822, 17.263], [1.502, 3.692, 22.149], [5.473, 9.006, 19.378], [8.194, 7.191, 23.68], [5.383, 0.193, 23.628], [7.863, 5.443, 21.866], [4.993, 0.99, 15.393], [5.405, 1.814, 19.591], [7.865, 8.941, 21.867], [5.383, 3.693, 23.629], [4.086, 5.441, 23.255], [1.287, 7.065, 20.013], [1.234, 3.672, 20.067], [4.087, 1.94, 23.256], [8.06, 0.257, 18.174], [6.519, 7.259, 20.079], [0.088, 8.946, 21.666], [5.336, 5.446, 21.672], [3.809, 6.209, 14.485], [0.134, 3.693, 23.622], [2.942, 3.692, 23.677], [6.763, 3.64, 15.783], [4.332, 7.427, 18.906], [10.467, 2.089, 19.559], [4.159, 4.089, 16.395], [6.752, 0.191, 22.156], [6.669, 0.229, 19.972], [9.631, 9.601, 17.637], [10.213, 2.905, 13.277], [2.942, 0.191, 23.678], [2.489, 6.95, 18.336], [0.087, 1.946, 21.664], [2.616, 8.942, 21.863], [1.272, 0.272, 20.006], [9.339, 5.441, 23.251], [6.751, 3.692, 22.155], [5.336, 1.947, 21.671], [2.622, 3.698, 17.714], [9.255, 3.757, 19.162], [2.941, 7.191, 23.676], [10.464, 8.984, 19.327], [2.615, 5.442, 21.865], [6.477, 6.591, 15.949], [8.486, 2.177, 12.56], [3.917, 9.321, 14.719], [10.05, 5.426, 12.394], [3.398, 4.441, 12.158], [7.603, 7.132, 17.556], [5.35, 2.478, 16.555], [0.82, 5.647, 15.463], [9.167, 1.895, 17.189], [5.958, 0.363, 13.352], [6.091, 3.669, 20.077], [9.262, 0.4, 19.742], [5.344, 4.519, 13.141], [0.425, 1.605, 15.764], [3.351, 7.718, 13.346], [1.159, 5.276, 17.998], [9.935, 9.216, 12.378], [0.18, 10.406, 14.607], [2.49, 0.533, 16.286], [2.094, 6.918, 16.378]]}, "structure_after_r2SCAN": {"cell_angstrom": [10.5, 10.5, 29.0], "elements": "O O Si Si O O O O O Si O O O Si Si Si O O Si O Si O O Si O Si O Si O O O O O O O Si Si O Si O Si Si Si O O O Si Si O Si O O O O Si O O Si O O O O O O Si O O O O O Si O Hf O O O O Hf Hf Hf O O O O O Hf O Hf O Hf O O O O Hf Hf O O Hf O O O Hf Hf Hf O O O O Hf O O Hf O O Hf Hf O O O O O O O O Hf O Hf O O O O Hf O O O Hf Hf O Hf O O Hf O O Mg O O Mg Mg Mg Ce O Ce O O O Ce Ce O O O O O", "tags": "01011100010100111110101100111011011000000010000101000001101110110101001122121222111121212111222212121112122211222112112212211112111212212221121211111111111111111111", "positions_angstrom": [[4.548, 9.423, 6.362], [9.82, 3.426, 9.45], [1.286, 8.733, 8.971], [0.611, 2.534, 9.915], [7.804, 0.899, 13.883], [4.465, 10.169, 17.094], [8.358, 1.677, 8.532], [8.595, 7.397, 7.825], [8.01, 4.345, 7.637], [5.053, 6.244, 10.219], [7.079, 8.586, 5.872], [1.049, 1.387, 10.977], [4.397, 6.359, 8.749], [4.321, 5.8, 7.252], [0.642, 9.525, 13.398], [4.07, 10.681, 15.603], [9.101, 8.91, 9.92], [6.507, 2.386, 12.088], [8.693, 5.767, 11.667], [0.946, 1.65, 8.514], [9.378, 7.461, 9.237], [2.76, 8.645, 8.283], [5.87, 1.342, 9.736], [6.32, 3.969, 11.795], [8.089, 6.135, 5.646], [7.242, 4.876, 6.293], [7.428, 9.468, 11.683], [4.32, 1.882, 9.91], [1.133, 8.048, 13.831], [6.336, 0.711, 5.39], [6.132, 7.472, 10.374], [3.886, 6.384, 11.33], [6.229, 2.314, 7.429], [5.541, 8.435, 12.759], [1.906, 4.8, 13.161], [0.662, 1.818, 6.903], [0.393, 9.435, 6.296], [3.767, 2.085, 8.364], [6.037, 2.273, 5.832], [2.039, 2.406, 6.327], [8.977, 3.139, 8.101], [6.831, 1.205, 8.43], [2.091, 0.198, 11.126], [0.237, 0.528, 5.997], [6.647, 10.227, 7.809], [4.456, 2.57, 5.691], [3.451, 2.866, 6.946], [8.954, 9.906, 11.204], [1.895, 8.942, 5.854], [0.633, 4.202, 12.382], [9.952, 2.892, 6.818], [6.951, 3.549, 5.32], [3.434, 4.455, 7.229], [9.718, 8.455, 5.703], [8.378, 7.651, 6.238], [3.581, 0.556, 10.63], [1.177, 3.782, 10.885], [3.227, 8.516, 6.709], [8.957, 0.968, 11.09], [7.966, 4.316, 11.87], [2.035, 10.159, 12.666], [3.613, 6.975, 6.382], [4.077, 3.08, 10.929], [5.92, 4.858, 10.451], [6.135, 9.835, 6.312], [8.85, 6.224, 10.133], [0.512, 7.299, 9.148], [7.774, 6.903, 12.392], [0.296, 9.447, 7.909], [5.799, 5.492, 6.686], [6.724, 7.996, 11.783], [1.523, 9.394, 10.382], [1.638, 0.565, 21.75], [5.473, 9.32, 21.271], [7.093, 9.404, 17.618], [0.27, 0.569, 23.223], [9.532, 7.48, 18.565], [9.475, 2.315, 22.85], [1.637, 7.565, 21.749], [9.475, 9.314, 22.853], [4.273, 0.459, 19.471], [4.058, 2.492, 17.898], [1.698, 3.861, 15.686], [7.14, 5.625, 17.817], [5.518, 7.568, 23.229], [5.653, 5.506, 14.969], [8.33, 0.565, 23.278], [5.635, 5.934, 19.133], [2.75, 2.315, 21.466], [10.509, 5.824, 19.167], [1.469, 2.271, 17.681], [6.854, 2.287, 17.588], [0.27, 7.568, 23.223], [8.33, 4.066, 23.277], [4.222, 9.314, 22.854], [6.886, 7.566, 21.755], [3.714, 5.469, 18.579], [0.222, 5.821, 21.266], [2.807, 0.635, 18.104], [7.998, 2.316, 21.466], [9.585, 5.22, 15.993], [1.911, 9.271, 17.938], [8.232, 4.128, 16.966], [1.637, 4.066, 21.749], [5.606, 9.367, 18.993], [8.329, 7.564, 23.28], [5.518, 0.567, 23.227], [7.999, 5.816, 21.466], [5.107, 1.331, 15.061], [5.567, 2.177, 19.212], [8.0, 9.315, 21.467], [5.518, 4.067, 23.229], [4.222, 5.815, 22.855], [1.404, 7.447, 19.62], [1.409, 4.021, 19.628], [4.223, 2.314, 22.856], [8.215, 0.586, 17.816], [6.67, 7.626, 19.668], [0.223, 9.32, 21.266], [5.472, 5.82, 21.272], [3.922, 6.312, 14.159], [0.27, 4.067, 23.221], [3.077, 4.066, 23.277], [6.944, 3.962, 15.441], [4.514, 7.776, 18.47], [10.588, 2.434, 19.165], [4.366, 4.471, 16.198], [6.887, 0.564, 21.755], [6.82, 0.59, 19.572], [9.763, 9.917, 17.286], [10.364, 3.022, 13.216], [3.078, 0.565, 23.278], [2.659, 7.32, 17.963], [0.222, 2.32, 21.264], [2.751, 9.316, 21.463], [1.411, 0.63, 19.623], [9.474, 5.815, 22.851], [6.886, 4.066, 21.755], [5.471, 2.321, 21.271], [2.766, 4.051, 17.472], [9.393, 4.126, 18.836], [3.077, 7.565, 23.276], [10.623, 9.329, 18.959], [2.75, 5.816, 21.464], [6.636, 6.989, 15.6], [8.591, 2.258, 12.498], [4.133, 9.637, 14.401], [10.134, 5.532, 12.357], [3.581, 4.581, 12.152], [7.728, 7.516, 17.237], [5.495, 2.823, 16.206], [0.978, 5.94, 15.178], [9.385, 2.231, 16.931], [6.1, 0.437, 13.191], [6.248, 4.032, 19.676], [9.408, 0.726, 19.387], [5.481, 4.622, 13.011], [0.589, 1.964, 15.461], [3.41, 7.91, 13.19], [1.297, 5.674, 17.604], [9.963, 9.326, 12.33], [0.238, 10.621, 14.499], [2.615, 0.86, 15.91], [2.388, 7.234, 16.004]]}, "run_times": ["melt and quench of 2 cells with the learned potential PET-MAD, 64 runs (164 atoms): 2,116 to 5,305 s each on 4 vCPUs (AMD EPYC, Intel Xeon).", "r²SCAN relaxation, 128 runs (164 atoms): 418 to 20,547 s each on 16 vCPUs (AMD EPYC, Intel Xeon).", "HSE06 single point, 4 runs (164 atoms): 503 to 865 s each on 16 vCPUs (AMD EPYC, Intel Xeon)."]}